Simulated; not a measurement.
{"formula": "Sr2La2MgTi3O12", "space_group": "P1", "property": "quasiparticle band gap", "method": {"name": "G₀W₀ from r²SCAN with the DFT code's correction for the incomplete basis and the self-energy's off-diagonal terms, without phonons or spin–orbit coupling, but for the values that name the coupling", "program": "The DFT code, with the basis correction and the off-diagonal terms from", "known_error": "In our tests on 28 compounds of Ti, V or Cr, G₀W₀ from r²SCAN with the basis correction and the self-energy's diagonal alone missed 9 measured band gaps by 0.3 eV on average (by 6% in the median) and by 0.9 at worst, and was too wide in 7 and too narrow in 2. It lay from 0.27 eV below to 2.61 eV above the 19 measured optical gaps, which excitons can lower, and differed from them by 32% in the median. Spin–orbit coupling was included in 24 of those tests."}, "notes": ["Whether the gap is direct is left open, since the calculated cell is nearly 2 copies of a smaller one, whose bands it folds together.", "For the gap with spin–orbit coupling, each band edge is moved as the coupling moves it in r²SCAN.", "Excitons absorb light below this gap: by some tens of meV in a covalent semiconductor, by up to several tenths of an eV in an oxide, and by 1 to 4 eV where molecular ions or separate groups, such as NO₂⁻ or VO₄³⁻, hold them."], "values": {"band_gap_eV": 3.91, "gap_type": null, "least_direct_gap_eV": null, "numerical_error_eV": 0.25, "quasiparticle_weight_at_valence_top": 0.75, "quasiparticle_weight_at_conduction_bottom": 0.75, "gap_between_the_same_states_in_r²SCAN_eV": 2.54, "gap_between_the_same_states_with_bare_exchange_eV": 14.8, "band_gap_with_spin_orbit_eV": 3.91}, "structure": {"cell": {"a": 5.549, "b": 5.56, "c": 7.825, "alpha": 89.96, "beta": 89.98, "gamma": 90}, "sites": [["Sr", "1a", 0, 0, 0], ["Sr", "1a", 0.4732, 0.4988, 0.4889], ["La", "1a", 0.5013, 0.4953, 0.007], ["La", "1a", 0.9615, 0.988, 0.4812], ["Mg", "1a", 0.4858, 0.9971, 0.2435], ["Ti", "1a", 0.4775, 0.9972, 0.7426], ["Ti", "1a", 0.9812, 0.4954, 0.7452], ["Ti", "1a", 0.9892, 0.4964, 0.2441], ["O", "1a", 0.2049, 0.7661, 0.2789], ["O", "1a", 0.217, 0.7706, 0.7076], ["O", "1a", 0.2588, 0.2819, 0.2138], ["O", "1a", 0.2625, 0.2714, 0.7755], ["O", "1a", 0.4832, 0.9278, 0.9831], ["O", "1a", 0.5094, 0.0486, 0.5049], ["O", "1a", 0.7313, 0.7333, 0.7146], ["O", "1a", 0.7273, 0.7217, 0.2697], ["O", "1a", 0.7557, 0.2409, 0.7787], ["O", "1a", 0.7638, 0.2391, 0.2147], ["O", "1a", 0.9906, 0.5508, 0.9903], ["O", "1a", 0.9925, 0.4306, 0.4983]], "relaxed_in": "r²SCAN", "starting_structure": "a calculated one from the Materials Project"}, "ground_state": {"method": "r²SCAN", "program": "dft", "energy_above_hull_meV_per_atom": 16, "band_gap_eV": 2.54, "magnetic_order": "none"}, "notes_on_the_results": {"notes": ["On 32 k-points, with the screening and the empty bands cut off at 100 eV, G₀W₀'s gap is an unconverged 3.97 eV between the two states that form the edges with the basis correction, but before the bands mix. Extrapolating the mesh, from 8 and 32 points, changes that by 0.00 eV. The DFT code's own correction for the incomplete basis, taken from two further runs on that finer mesh, one without it and one with it and with the program's own choice of bands and screening cutoff, changes it by −0.04 eV. The self-energy's off-diagonal terms, which let the bands mix, are from one more run on that mesh, with more bands, and change the gap by −0.02 eV. The numerical error is about ±0.25 eV, mostly from the basis. The basis's share of that error isn't measured for this crystal, but is taken as 40% of the correction, and at least 0.25 eV. That of the mixing is taken as 1% of the gap.", "r²SCAN can mix the empty f levels of La with the d levels, which the off-diagonal terms can undo.", "The weights Z, the gaps between the same states and any remark on the bands' order are for the states before they mix.", "The compact d and f levels of La and Ti converge very slowly with the basis in GW, so where they form a band edge, the gap rests on the DFT code's correction for that basis, and may be off by a few tenths of an eV. Its accuracy isn't established for Ti, where the error may be larger.", "Spin–orbit coupling changes r²SCAN's gap by under 0.02 eV.", "The quasiparticle equation is linearised, but for the off-diagonal terms' effect, which is the difference between its roots with and without them. The weights Z are from the runs without the basis correction.", "The DFT code gives the quasiparticle levels and their correction for the basis, and our own scripts extrapolate them in k-points and interpolate them onto a denser mesh of k-points."]}, "run_times": {"this_property": ["G₀W₀@r²SCAN quasiparticle energies with their ground state (20 atoms, 8 k-points, 628 bands, 100 eV screening cutoff): 96 s on 4 vCPUs (Intel Xeon).", "G₀W₀@r²SCAN quasiparticle energies with their ground state (20 atoms, 32 k-points, 628 bands, 100 eV screening cutoff): 4.2 min on 16 vCPUs (Intel Xeon).", "r²SCAN single point with band energies (20 atoms, 36 k-points, bands at 12 k-points): 30 s on 4 vCPUs (Intel Xeon).", "G₀W₀@r²SCAN quasiparticle energies without the basis correction, with their ground state (20 atoms, 32 k-points, 628 bands, 100 eV screening cutoff): 5.8 min on 4 vCPUs (Intel Xeon).", "G₀W₀@r²SCAN quasiparticle energies with the basis correction, with their ground state (20 atoms, 32 k-points, 454 bands, 100 eV screening cutoff): 7.6 min on 4 vCPUs (Intel Xeon).", "G₀W₀@r²SCAN quasiparticle energies with the basis correction and off-diagonal terms, with their ground state (20 atoms, 32 k-points, 565 bands, 100 eV screening cutoff): 51 min on 16 vCPUs (Intel Xeon).", "r²SCAN+SOC single point with band energies (20 atoms, 36 k-points, with a search for the band edges over many further k-points): 41 s on 16 vCPUs (Intel Xeon).", "Together these used 16 vCPU-hours."]}}